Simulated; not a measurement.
{"material": "PtTe on Si(001)", "family": "metallic compounds on silicon and germanium", "design": {"semiconductor": "Si", "face": "(001)", "contact": "PtTe"}, "name": "PtTe on Si(001)", "semiconductor": "Si", "semiconductor_face": "(001)", "contact": "PtTe", "contact_structure": "relaxed from COD 8104022", "contact_space_group": "R-3m", "spin": "none, so any magnetic order is left out", "terminating_element": null, "segregated_element": null, "method": "Periodic cells of alternating semiconductor and contact, each with two interfaces and its own orientation of the contact, which takes the strain. The learned potential PET-MAD chose each cell's endings and arrangement. Our DFT code then relaxed all but the semiconductor's middle in r²SCAN (PAW, 480 eV). A barrier joins r²SCAN's Fermi level to the bulk's HSE06 band edges through the electrostatic potential in that middle, with spin–orbit coupling in the valence edge. It and the interface energy are means of the cell's two interfaces. The interface energy is against the bulk semiconductor and the strained contact, whose strain energy is the learned potential's, at the chemical potentials given, which are in the middle of any range that is left free, and against the pure element for any added atoms. That with no reservoir has each cell at the potentials that favour it least, of those that the two crystals allow. A relaxation has settled once its forces are under 0.12 eV/Å and the next step promises under 0.03 eV, or once they are under 0.35 eV/Å and two steps have gained under 0.03 eV.", "check_against_measurements": {"summary": "This method failed its comparison with measurements on such contacts. Against published barriers of 12 compound contacts on Si and Ge, half of them sputtered nitrides and most with one reading, it was 0.30 eV off (root mean square). The difference between two contacts was 0.36 eV off, which is worse than the 0.26 eV of predicting none, and had the right sign in only 7 of 18 pairs that differ by 0.2 eV or more. Three of the nitrides, including the worst miss, had an amorphous layer at the interface, which the calculation lacks, but it fails without them too. SiGe and interface energies are unchecked. So these values are this method's, and aren't known to be a real contact's.", "properties": {}}, "notes": ["every interface is clean and at 0 K; the search lets the outer 3 to 4 Å of each crystal mix, which for a reactive metal can take up most or all of the contact, as that may be only 11 Å thick", "the search is short and can miss the lowest arrangement, and the barriers have no image lowering or band bending", "the k-mesh is shifted to leave out the zone's centre, so states at a band's very edge aren't sampled; a negative barrier means that the Fermi level lies in the band, and its size is rough", "VASP supplied the band edges' small steps from the k-mesh to the true extrema, and the spin–orbit shift"], "caution": "Some of these results are doubtful; see the notes after them.", "electron_barrier_eV": 0.78, "hole_barrier_eV": 0.34, "hse06_band_gap_eV": 1.12, "interface_energy_J_per_m2": 0.24, "interface_energy_with_no_reservoir_J_per_m2": 0.51, "values_are": "means over the cells", "cells_without_a_result": 0, "barrier_standard_error_eV": 0.14, "barrier_standard_error_is": "from the 0.14 eV by which such a contact's cells usually scatter", "chemical_potentials_against_the_elements_eV": {"Si": 0.0, "Pt": -0.38, "Te": -0.38}, "cells": [{"contact_face": "(10-11)", "contact_strains_percent": [6.3, 0.1], "area_angstrom2": 88.8, "formula": "Pt32Si101Te24", "electron_barrier_eV": 0.78, "hole_barrier_eV": 0.34, "interface_energy_J_per_m2": 0.24, "rough_electron_barriers_at_the_semiconductors_upper_and_lower_faces_from_the_field_in_its_middle_eV": [0.85, 0.72], "k_mesh": [4, 2, 1], "largest_force_eV_per_angstrom": 0.065, "relaxation_settled": true, "thickest_mixed_layer_angstrom": 2.0, "contact_atoms": 56, "contact_atoms_over_3.6_angstrom_from_the_semiconductors": 33, "structure_from_the_learned_potential": {"lattice_angstrom": [[-7.693, 0.0, 0.0], [-3.846, -11.539, 0.0], [-0.744, 4.396, 37.704]], "species": ["Te", "Te", "Te", "Te", "Te", "Te", "Pt", "Pt", "Pt", "Pt", "Si", "Pt", "Pt", "Si", "Si", "Si", "Si", "Si", "Pt", "Si", "Si", "Si", "Si", "Si", "Si", "Si", "Si", "Si", "Si", "Si", "Si", "Si", "Si", "Si", "Si", "Si", "Si", "Si", "Si", "Si", "Si", "Si", "Si", "Si", "Si", "Si", "Si", "Si", "Si", "Si", "Si", "Si", "Si", "Si", "Si", "Si", "Si", "Si", "Si", "Si", "Si", "Si", "Si", "Si", "Si", "Si", "Si", "Si", "Si", "Si", "Si", "Si", "Si", "Si", "Si", "Si", "Si", "Si", "Si", "Si", "Si", "Si", "Si", "Si", "Si", "Si", "Si", "Si", "Si", "Si", "Si", "Si", "Si", "Si", "Si", "Si", "Si", "Si", "Si", "Si", "Si", "Si", "Si", "Si", "Si", "Si", "Si", "Si", "Pt", "Si", "Si", "Si", "Pt", "Si", "Si", "Pt", "Si", "Pt", "Pt", "Pt", "Pt", "Te", "Te", "Te", "Te", "Te", "Te", "Pt", "Pt", "Pt", "Pt", "Pt", "Pt", "Te", "Te", "Te", "Te", "Te", "Te", "Pt", "Pt", "Pt", "Pt", "Pt", "Pt", "Te", "Te", "Te", "Te", "Te", "Te", "Pt", "Pt", "Pt", "Pt", "Pt", "Pt"], "cartesian_positions_angstrom": [[-1.786, -3.349, -13.845], [-3.173, -7.313, -13.724], [-4.556, -11.102, -13.6], [-8.674, -9.839, -13.142], [-5.623, -2.18, -12.905], [-6.545, -6.116, -12.807], [-6.662, -8.637, -12.072], [-3.859, -0.462, -11.861], [-3.522, -3.467, -11.745], [-4.413, -7.339, -11.349], [-1.175, -3.494, -11.247], [-5.199, -10.846, -11.098], [-7.68, -5.341, -10.478], [-3.433, -5.444, -10.422], [-7.525, -10.058, -10.365], [-0.455, -1.403, -10.3], [-3.772, -9.235, -10.178], [-3.937, -1.873, -9.984], [-5.223, -4.072, -9.613], [-5.77, -6.431, -9.552], [-6.122, -1.786, -8.988], [-9.474, -9.606, -9.004], [-9.354, -5.708, -8.921], [-5.71, -9.848, -8.787], [-2.041, -1.902, -8.636], [-5.729, -7.767, -7.605], [-9.508, -7.681, -7.6], [-9.643, -11.488, -7.553], [-1.96, -3.899, -7.449], [-5.862, -3.683, -7.438], [-1.935, -0.046, -7.287], [-7.635, -7.695, -6.168], [-7.749, -3.86, -6.102], [-3.788, -7.7, -6.212], [-3.904, -3.834, -6.122], [-3.916, 0.0, -6.093], [0.04, 0.006, -6.083], [-7.693, -5.77, -4.76], [-7.693, -1.923, -4.76], [-3.846, -5.77, -4.76], [-3.846, -1.923, -4.76], [-7.693, -9.616, -4.76], [-3.846, -9.616, -4.76], [-5.77, -9.616, -3.4], [-5.77, -5.77, -3.4], [-9.616, -9.616, -3.4], [-1.923, -5.77, -3.4], [-1.923, -1.923, -3.4], [-5.77, -1.923, -3.4], [-5.77, -7.693, -2.04], [-5.77, -3.846, -2.04], [-9.616, -7.693, -2.04], [-1.923, -3.846, -2.04], [-1.923, 0.0, -2.04], [-5.77, 0.0, -2.04], [0.0, 0.0, -0.68], [-3.846, -7.693, -0.68], [-3.846, 0.0, -0.68], [-7.693, -7.693, -0.68], [-7.693, -3.846, -0.68], [-3.846, -3.846, -0.68], [-3.846, -9.616, 0.68], [-3.846, -5.77, 0.68], [-7.693, -9.616, 0.68], [-7.693, -5.77, 0.68], [-7.693, -1.923, 0.68], [-3.846, -1.923, 0.68], [-5.77, -1.923, 2.04], [-9.616, -9.616, 2.04], [-1.923, -1.923, 2.04], [-5.77, -9.616, 2.04], [-5.77, -5.77, 2.04], [-1.923, -5.77, 2.04], [-5.77, 0.0, 3.4], [-9.616, -7.693, 3.4], [-1.923, 0.0, 3.4], [-5.77, -7.693, 3.4], [-5.77, -3.846, 3.4], [-1.923, -3.846, 3.4], [-3.846, -3.846, 4.76], [-3.846, 0.0, 4.76], [-7.693, -3.846, 4.76], [0.0, 0.0, 4.76], [-3.846, -7.693, 4.76], [-7.693, -7.693, 4.76], [-3.851, -1.91, 6.155], [-7.686, -9.622, 6.06], [-7.689, -1.923, 6.142], [-3.842, -9.62, 6.132], [-3.855, -5.77, 6.131], [-7.709, -5.775, 6.139], [-9.553, -9.628, 7.441], [-5.819, -9.642, 7.444], [-5.776, -5.767, 7.499], [-1.951, -5.776, 7.518], [-1.915, -1.912, 7.526], [-5.781, -1.916, 7.539], [-5.762, -7.739, 8.806], [-9.579, -7.743, 8.835], [-9.583, -11.492, 8.88], [-5.759, -11.51, 8.891], [-2.016, -3.836, 8.892], [-5.705, -3.855, 8.906], [-3.83, -8.361, 10.061], [-7.662, -7.602, 10.239], [-3.819, -10.848, 10.124], [-7.72, -3.839, 10.17], [-3.827, -0.058, 10.289], [-3.894, -4.162, 10.362], [-7.595, -9.584, 11.58], [-5.239, -5.686, 11.643], [-4.078, -2.143, 11.578], [-7.667, -5.693, 11.697], [-2.404, -5.652, 11.671], [-7.777, -2.054, 11.826], [-3.831, -7.496, 12.278], [-5.227, -9.467, 12.405], [-3.732, -11.313, 12.387], [-2.051, -3.311, 12.158], [-9.455, -9.329, 13.109], [-5.867, -1.858, 13.155], [-7.929, -7.334, 13.948], [-6.068, -4.325, 13.798], [-8.307, -11.456, 14.131], [-3.689, -6.847, 14.878], [-4.792, -10.582, 14.849], [-2.017, -3.027, 14.716], [-9.204, -5.489, 15.576], [-10.442, -9.163, 15.704], [-7.67, -1.491, 15.428], [-9.428, -11.589, 16.489], [-6.956, -4.011, 16.343], [-8.237, -7.83, 16.574], [-7.465, -10.135, 17.445], [-4.996, -2.499, 17.286], [-6.247, -6.302, 17.357], [-3.594, -8.944, 18.149], [-0.918, -1.264, 17.894], [-2.305, -5.078, 18.038], [-9.315, -7.442, 18.987], [-10.572, -11.323, 18.933], [-7.989, -3.612, 18.844], [-5.797, -2.233, 19.767], [-7.108, -6.029, 19.825], [-8.4, -9.9, 19.869], [-3.896, -0.731, 20.746], [-5.126, -4.578, 20.718], [-6.467, -8.368, 20.765], [-11.421, -11.073, 21.398], [-8.795, -3.314, 21.318], [-10.205, -7.219, 21.407], [-9.485, -9.563, 22.318], [-6.837, -1.875, 22.263], [-8.228, -5.705, 22.275], [-6.001, -4.356, 23.156], [-7.335, -8.1, 23.222], [-8.484, -12.001, 23.216]]}, "structure_relaxed_in_r2scan": {"lattice_angstrom": [[-7.693, 0.0, 0.0], [-3.846, -11.539, 0.0], [-0.751, 4.417, 37.635]], "species": ["Te", "Te", "Te", "Te", "Te", "Te", "Pt", "Pt", "Pt", "Pt", "Si", "Pt", "Pt", "Si", "Si", "Si", "Si", "Si", "Pt", "Si", "Si", "Si", "Si", "Si", "Si", "Si", "Si", "Si", "Si", "Si", "Si", "Si", "Si", "Si", "Si", "Si", "Si", "Si", "Si", "Si", "Si", "Si", "Si", "Si", "Si", "Si", "Si", "Si", "Si", "Si", "Si", "Si", "Si", "Si", "Si", "Si", "Si", "Si", "Si", "Si", "Si", "Si", "Si", "Si", "Si", "Si", "Si", "Si", "Si", "Si", "Si", "Si", "Si", "Si", "Si", "Si", "Si", "Si", "Si", "Si", "Si", "Si", "Si", "Si", "Si", "Si", "Si", "Si", "Si", "Si", "Si", "Si", "Si", "Si", "Si", "Si", "Si", "Si", "Si", "Si", "Si", "Si", "Si", "Si", "Si", "Si", "Si", "Si", "Pt", "Si", "Si", "Si", "Pt", "Si", "Si", "Pt", "Si", "Pt", "Pt", "Pt", "Pt", "Te", "Te", "Te", "Te", "Te", "Te", "Pt", "Pt", "Pt", "Pt", "Pt", "Pt", "Te", "Te", "Te", "Te", "Te", "Te", "Pt", "Pt", "Pt", "Pt", "Pt", "Pt", "Te", "Te", "Te", "Te", "Te", "Te", "Pt", "Pt", "Pt", "Pt", "Pt", "Pt"], "cartesian_positions_angstrom": [[-1.78, -3.39, -13.837], [-3.148, -7.332, -13.668], [-4.61, -11.104, -13.597], [-8.68, -9.732, -13.11], [-5.589, -2.171, -12.921], [-6.518, -6.072, -12.883], [-6.709, -8.529, -11.98], [-3.916, -0.412, -11.849], [-3.506, -3.461, -11.715], [-4.4, -7.277, -11.325], [-1.15, -3.494, -11.24], [-5.208, -10.815, -11.102], [-7.774, -5.478, -10.568], [-3.44, -5.398, -10.355], [-7.532, -10.045, -10.338], [-0.471, -1.4, -10.304], [-3.788, -9.213, -10.192], [-3.965, -1.847, -9.997], [-5.273, -4.073, -9.597], [-5.834, -6.415, -9.548], [-6.153, -1.775, -9.0], [-9.483, -9.596, -9.0], [-9.362, -5.728, -8.884], [-5.727, -9.834, -8.772], [-2.055, -1.9, -8.643], [-5.748, -7.758, -7.605], [-9.524, -7.687, -7.577], [-9.648, -11.486, -7.549], [-1.955, -3.891, -7.453], [-5.857, -3.668, -7.43], [-1.933, -0.047, -7.288], [-7.644, -7.698, -6.161], [-7.749, -3.857, -6.1], [-3.808, -7.695, -6.209], [-3.888, -3.838, -6.117], [-3.916, 0.001, -6.095], [0.04, 0.003, -6.078], [-7.693, -5.77, -4.76], [-7.693, -1.923, -4.76], [-3.846, -5.77, -4.76], [-3.846, -1.923, -4.76], [-7.693, -9.616, -4.76], [-3.846, -9.616, -4.76], [-5.77, -9.616, -3.4], [-5.77, -5.77, -3.4], [-9.616, -9.616, -3.4], [-1.923, -5.77, -3.4], [-1.923, -1.923, -3.4], [-5.77, -1.923, -3.4], [-5.77, -7.693, -2.04], [-5.77, -3.846, -2.04], [-9.616, -7.693, -2.04], [-1.923, -3.846, -2.04], [-1.923, 0.0, -2.04], [-5.77, 0.0, -2.04], [0.0, 0.0, -0.68], [-3.846, -7.693, -0.68], [-3.846, 0.0, -0.68], [-7.693, -7.693, -0.68], [-7.693, -3.846, -0.68], [-3.846, -3.846, -0.68], [-3.846, -9.616, 0.68], [-3.846, -5.77, 0.68], [-7.693, -9.616, 0.68], [-7.693, -5.77, 0.68], [-7.693, -1.923, 0.68], [-3.846, -1.923, 0.68], [-5.77, -1.923, 2.04], [-9.616, -9.616, 2.04], [-1.923, -1.923, 2.04], [-5.77, -9.616, 2.04], [-5.77, -5.77, 2.04], [-1.923, -5.77, 2.04], [-5.77, 0.0, 3.4], [-9.616, -7.693, 3.4], [-1.923, 0.0, 3.4], [-5.77, -7.693, 3.4], [-5.77, -3.846, 3.4], [-1.923, -3.846, 3.4], [-3.846, -3.846, 4.76], [-3.846, 0.0, 4.76], [-7.693, -3.846, 4.76], [0.0, 0.0, 4.76], [-3.846, -7.693, 4.76], [-7.693, -7.693, 4.76], [-3.843, -1.909, 6.154], [-7.687, -9.624, 6.057], [-7.683, -1.926, 6.132], [-3.842, -9.62, 6.13], [-3.856, -5.766, 6.126], [-7.707, -5.771, 6.141], [-9.554, -9.634, 7.434], [-5.82, -9.635, 7.433], [-5.775, -5.759, 7.497], [-1.953, -5.778, 7.515], [-1.899, -1.907, 7.515], [-5.778, -1.908, 7.527], [-5.783, -7.73, 8.792], [-9.567, -7.748, 8.819], [-9.592, -11.496, 8.876], [-5.744, -11.508, 8.87], [-1.98, -3.828, 8.88], [-5.7, -3.832, 8.893], [-3.841, -8.359, 10.005], [-7.662, -7.602, 10.231], [-3.827, -10.822, 10.117], [-7.701, -3.86, 10.159], [-3.813, -0.08, 10.239], [-3.875, -4.211, 10.314], [-7.561, -9.609, 11.53], [-5.24, -5.709, 11.604], [-3.997, -2.164, 11.55], [-7.665, -5.68, 11.717], [-2.37, -5.688, 11.64], [-7.714, -2.029, 11.797], [-3.815, -7.484, 12.238], [-5.252, -9.422, 12.344], [-3.764, -11.3, 12.415], [-1.964, -3.323, 12.044], [-9.431, -9.334, 13.019], [-5.785, -1.81, 13.056], [-7.917, -7.37, 13.933], [-6.014, -4.284, 13.741], [-8.253, -11.436, 14.08], [-3.676, -6.842, 14.83], [-4.735, -10.54, 14.812], [-1.998, -3.06, 14.615], [-9.206, -5.488, 15.548], [-10.384, -9.149, 15.669], [-7.693, -1.454, 15.364], [-9.394, -11.601, 16.416], [-6.988, -3.965, 16.274], [-8.194, -7.801, 16.538], [-7.457, -10.127, 17.394], [-4.972, -2.496, 17.23], [-6.234, -6.239, 17.324], [-3.561, -8.93, 18.09], [-0.917, -1.265, 17.819], [-2.314, -5.058, 17.991], [-9.298, -7.413, 18.953], [-10.561, -11.321, 18.847], [-7.972, -3.596, 18.801], [-5.792, -2.232, 19.704], [-7.096, -6.02, 19.795], [-8.408, -9.892, 19.805], [-3.897, -0.717, 20.694], [-5.136, -4.565, 20.703], [-6.491, -8.374, 20.724], [-11.443, -11.051, 21.286], [-8.81, -3.304, 21.261], [-10.202, -7.186, 21.362], [-9.516, -9.556, 22.226], [-6.841, -1.846, 22.164], [-8.218, -5.679, 22.247], [-6.003, -4.316, 23.128], [-7.371, -8.123, 23.166], [-8.519, -12.009, 23.158]]}}], "notes_on_the_results": {"notes": ["in its cell the two crystals have mixed, so the interface isn't abrupt: the barrier there is that of the mixed layer found, and not of the contact's own crystal and face, and the interface energy includes the heat of that reaction, as far as this thin cell and short search let it go", "the search could add or remove atoms at the chemical potentials given, as if from a reservoir, and the interface energy includes what that gained; had the two crystals been their only source, with pure elements left over, the same cells would give 0.51 J/m², or less if those elements reacted in turn"]}, "run_times": ["structure search with the learned potential PET-MAD, 2 runs (100 to 157 atoms): 425 to 616 s each on 16 vCPUs (AMD EPYC).", "r²SCAN relaxation in our DFT code (157 atoms): 308 s on 16 vCPUs (Intel Xeon).", "r²SCAN single point in our DFT code (157 atoms): 481 s on 16 vCPUs (AMD EPYC)."]}